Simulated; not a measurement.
{"formula": "C21H36O8", "space_group": "P1", "property": "relaxed structure and formation energy", "method": {"name": "r²SCAN+rVV10", "program": "dft", "known_error": "On molecular and organic crystals with hydrogen in our tests, none with a Hubbard U, it put 14 formation energies 0.1 eV per atom below their measured enthalpies, and made volumes 5% too small, on average. Its competing phases and elements may have used any of our builds. Put on one zero, their energies agreed within 0.13 meV per atom in nine of ten, but about one magnetic run in fifty ended in another state."}, "notes": ["DFT took every step of the relaxation. No distortion of lower symmetry was looked for, except any that an order of spins or orbitals brings, so the crystal may be unstable against one.", "The hull is built from a list of measured and predicted phases of these elements, in the same method. Most of those were relaxed by a learned potential and then loosely by DFT, which in a few left the potential's cell as it was.", "The formation energy leaves out zero-point energy, which matters with so much hydrogen.", "The cohesive energy is relative to free atoms, and not to free molecules.", "An organic compound can lie far above the hull and still keep, since its bonds change only over high barriers.", "The groups are judged by their atoms' distances, and leave out bonds to metals.", "A label such as C1 counts that element's sites, in the structure's order.", "The formation energy is relative to graphite, H₂ molecules and O₂ molecules.", "Our list of phases has no other structure of this formula, so none was compared.", "In a crystal of molecules, the gap in r²SCAN+rVV10 was typically 35 to 45% narrower than by G₀W₀ in our tests."], "structure": {"cell": {"a": 6.306, "b": 8.184, "c": 10.622, "alpha": 107.97, "beta": 95.55, "gamma": 93.09}, "sites": [["C", "1a", 0, 0, 0], ["C", "1a", 0.0022, 0.7631, 0.1106], ["C", "1a", 0.0445, 0.2588, 0.2679], ["C", "1a", 0.079, 0.3112, 0.1459], ["C", "1a", 0.0915, 0.5242, 0.4454], ["C", "1a", 0.0994, 0.0753, 0.2577], ["C", "1a", 0.2228, 0.98, 0.9533], ["C", "1a", 0.2414, 0.6365, 0.5615], ["C", "1a", 0.34, 0.0595, 0.2701], ["C", "1a", 0.4558, 0.4969, 0.9349], ["C", "1a", 0.5991, 0.6219, 0.1753], ["C", "1a", 0.6061, 0.6407, 0.0369], ["C", "1a", 0.6753, 0.3466, 0.5617], ["C", "1a", 0.6943, 0.9543, 0.7017], ["C", "1a", 0.7236, 0.9297, 0.5601], ["C", "1a", 0.8133, 0.4365, 0.6886], ["C", "1a", 0.8352, 0.8763, 0.891], ["C", "1a", 0.838, 0.6412, 0.0006], ["C", "1a", 0.8725, 0.6892, 0.8752], ["C", "1a", 0.9462, 0.187, 0.0222], ["C", "1a", 0.9718, 0.9526, 0.1284], ["H", "1a", 0.0374, 0.6685, 0.8556], ["H", "1a", 0.0332, 0.4423, 0.1624], ["H", "1a", 0.1142, 0.067, 0.443], ["H", "1a", 0.1624, 0.7346, 0.0836], ["H", "1a", 0.1553, 0.2233, 0.6641], ["H", "1a", 0.1653, 0.7503, 0.6131], ["H", "1a", 0.213, -0.0293, 0.8485], ["H", "1a", 0.2492, 0.315, 0.1339], ["H", "1a", 0.2927, 0.8656, 0.9644], ["H", "1a", 0.3862, 0.6755, 0.5255], ["H", "1a", 0.3354, 0.0908, 0.0066], ["H", "1a", 0.3342, 0.0965, 0.6696], ["H", "1a", 0.3012, 0.4859, 0.9714], ["H", "1a", 0.3727, 0.9253, 0.2525], ["H", "1a", 0.2899, 0.565, 0.6293], ["H", "1a", 0.4209, 0.1093, 0.2017], ["H", "1a", 0.4093, 0.1334, 0.3709], ["H", "1a", 0.4334, 0.6134, 0.1966], ["H", "1a", 0.4255, 0.5183, 0.8388], ["H", "1a", 0.5227, 0.372, 0.9179], ["H", "1a", 0.6268, 0.4378, 0.5108], ["H", "1a", 0.5452, 0.7647, 0.0399], ["H", "1a", 0.5852, 0.966, 0.509], ["H", "1a", 0.5302, 0.2871, 0.5844], ["H", "1a", 0.6678, 0.5042, 0.1814], ["H", "1a", 0.6866, 0.7296, 0.2545], ["H", "1a", 0.6731, 0.9036, 0.9137], ["H", "1a", 0.8664, 0.0084, 0.5563], ["H", "1a", 0.7605, 0.2474, 0.4979], ["H", "1a", 0.7756, 0.1952, 0.0337], ["H", "1a", 0.8042, 0.9712, 0.146], ["H", "1a", 0.7551, 0.7966, 0.5105], ["H", "1a", 0.8838, 0.5093, 0.9825], ["H", "1a", 0.8766, 0.2666, 0.2856], ["H", "1a", 0.9724, 0.2245, 0.934], ["H", "1a", 0.9928, 0.7392, 0.2054], ["O", "1a", 0.0123, 0.0287, 0.3621], ["O", "1a", 0.1736, 0.3759, 0.3846], ["O", "1a", 0.24, 0.1386, 0.6103], ["O", "1a", 0.5444, 1.0167, 0.7579], ["O", "1a", 0.739, 0.5847, 0.7559], ["O", "1a", 0.8573, 0.8982, 0.7629], ["O", "1a", 0.9176, 0.5606, 0.4087], ["O", "1a", 0.9746, 0.3848, 0.7306]], "relaxed_in": "r²SCAN+rVV10", "before_relaxation": {"source": "a measured one from the Crystallography Open Database", "space_group": "P1", "cell": {"a": 6.589, "b": 8.452, "c": 10.757, "alpha": 108.41, "beta": 96.9, "gamma": 92.79}, "sites": [["C", "1a", 0, 0, 0], ["C", "1a", 0.0011, 0.7771, 0.1167], ["C", "1a", 0.0416, 0.2613, 0.2638], ["C", "1a", 0.0765, 0.3055, 0.1414], ["C", "1a", 0.0848, 0.5206, 0.4407], ["C", "1a", 0.0947, 0.0846, 0.2591], ["C", "1a", 0.2149, 0.9782, 0.9572], ["C", "1a", 0.2315, 0.6353, 0.5546], ["C", "1a", 0.3257, 0.0707, 0.278], ["C", "1a", 0.4766, 0.5096, 0.9397], ["C", "1a", 0.6103, 0.647, 0.1777], ["C", "1a", 0.6192, 0.6546, 0.0388], ["C", "1a", 0.6729, 0.3517, 0.5728], ["C", "1a", 0.6971, 0.94, 0.6996], ["C", "1a", 0.7274, 0.9176, 0.56], ["C", "1a", 0.8146, 0.4453, 0.6956], ["C", "1a", 0.8395, 0.8763, 0.8923], ["C", "1a", 0.8435, 0.6545, 0.0064], ["C", "1a", 0.8753, 0.695, 0.88], ["C", "1a", 0.948, 0.1804, 0.0183], ["C", "1a", 0.9728, 0.9607, 0.1297], ["H", "1a", 0.018, 0.679, 0.8656], ["H", "1a", 0.0386, 0.4177, 0.151], ["H", "1a", 0.0603, 0.1114, 0.4344], ["H", "1a", 0.1386, 0.7534, 0.0975], ["H", "1a", 0.1541, 0.2175, 0.6563], ["H", "1a", 0.1741, 0.6519, 0.6353], ["H", "1a", 0.2158, 0.0007, 0.8752], ["H", "1a", 0.2208, 0.3033, 0.1314], ["H", "1a", 0.2476, 0.8654, 0.9456], ["H", "1a", 0.2551, 0.7411, 0.5409], ["H", "1a", 0.3149, 0.0548, 0.0241], ["H", "1a", 0.3181, 0.1395, 0.6853], ["H", "1a", 0.3388, 0.5193, 0.9598], ["H", "1a", 0.3507, 0.9584, 0.2742], ["H", "1a", 0.3591, 0.5862, 0.5607], ["H", "1a", 0.3852, 0.0976, 0.2091], ["H", "1a", 0.3865, 0.1473, 0.3625], ["H", "1a", 0.4721, 0.6569, 0.1971], ["H", "1a", 0.4807, 0.5133, 0.8517], ["H", "1a", 0.5209, 0.4052, 0.9452], ["H", "1a", 0.558, 0.4149, 0.5637], ["H", "1a", 0.5665, 0.7595, 0.0347], ["H", "1a", 0.6186, 0.8412, 0.5008], ["H", "1a", 0.6248, 0.2452, 0.5778], ["H", "1a", 0.6536, 0.5421, 0.1827], ["H", "1a", 0.6995, 0.7372, 0.2408], ["H", "1a", 0.7011, 0.8986, 0.9136], ["H", "1a", 0.7261, 0.0238, 0.5452], ["H", "1a", 0.7443, 0.3349, 0.4976], ["H", "1a", 0.8034, 0.1879, 0.0263], ["H", "1a", 0.8279, 0.9732, 0.1397], ["H", "1a", 0.8568, 0.8734, 0.5443], ["H", "1a", 0.8852, 0.5416, 0.9947], ["H", "1a", 0.8968, 0.2704, 0.2751], ["H", "1a", 0.973, 0.2093, 0.9407], ["H", "1a", 0.9868, 0.7598, 0.2003], ["O", "1a", 0.0079, 0.0454, 0.3626], ["O", "1a", 0.167, 0.3803, 0.3797], ["O", "1a", 0.2321, 0.1425, 0.621], ["O", "1a", 0.551, 0.9927, 0.7493], ["O", "1a", 0.7434, 0.5889, 0.7627], ["O", "1a", 0.8585, 0.8936, 0.7638], ["O", "1a", 0.9136, 0.5484, 0.4091], ["O", "1a", 0.9738, 0.3988, 0.7348]]}}, "values": {"formation_energy_eV_per_atom": -0.379, "energy_above_hull_meV_per_atom": 114, "cohesive_energy_eV_per_atom": 4.51, "band_gap_eV": 5.08, "gap_is_direct": false, "least_direct_gap_eV": 5.09, "density_g_per_cm3": 1.34, "volume_Å3_per_atom": 7.95, "magnetic_order": "none", "covalent_groups_of_non_metals_per_formula_unit": {"C21H34O7": 1, "H2O": 1}, "dimensions_of_bonding": 0, "is_polar": true, "nearest_neighbours_Å": {"H–O": 0.97, "C–H": 1.09, "C–O": 1.21, "C–C": 1.49}, "neighbours": {"C1": "4 C (3 at 1.54 and 1 at 1.55 Å)", "C2, C4 and C20": "2 H at 1.09 to 1.10 Å (107° apart) and 2 C at 1.52 to 1.54 Å (C–C–C 110 to 112°)", "C3, C17 and C19": "1 H at 1.09 Å, 1 O at 1.44 to 1.45 Å and 2 C at 1.52 to 1.54 Å", "C5, C14 and C16": "2 O at 1.21 to 1.34 Å (122 to 123° apart) and 1 C at 1.49 to 1.50 Å", "C6": "1 O at 1.43 Å and 3 C (2 at 1.53 and 1 at 1.55 Å)", "C7, C8, C9, C10, C11, C13 and C15": "3 H at 1.09 to 1.10 Å and 1 C at 1.49 to 1.54 Å", "C12, C18 and C21": "1 H at 1.10 Å and 3 C at 1.53 to 1.55 Å", "H1, H2, H4, H6, H7, H8, H9, H10, H11, H13, H14, H15, H16, H17, H18, H19, H20, H21, H22, H23, H24, H25, H26, H27, H28, H29, H30, H31, H32, H33, H34, H35 and H36": "1 C at 1.09 to 1.10 Å", "H3, H5 and H12": "1 O at 0.97 to 0.98 Å, facing 1 O at 1.78 to 1.81 Å (O–H···O 166 to 169°)", "O1": "1 H at 0.98 Å and 1 C at 1.43 Å", "O2, O5 and O6": "2 C at 1.34 to 1.45 Å (116 to 119° apart)", "O3": "2 H at 0.97 and 0.98 Å (109° apart)", "O4, O7 and O8": "1 C at 1.21 to 1.22 Å"}, "lowest_mixture_of_other_formulas": [{"formula": "CH4", "space_group": "I-43m", "share_of_atoms": 0.385, "formation_energy_eV_per_atom": -0.258, "structure_is_from": "the Materials Project"}, {"formula": "H2O", "space_group": "R-3", "share_of_atoms": 0.369, "formation_energy_eV_per_atom": -1.067, "structure_is_from": "the Materials Project"}, {"formula": "C", "share_of_atoms": 0.246}], "energy_above_that_mixture_meV_per_atom": 114}, "measured": ["The calculation began from the structure of COD 4020015 (Journal of Organic Chemistry, 2005, doi:10.1021/jo048783k)."], "notes_on_the_results": {"notes": ["Its volume ends 8% smaller than in the measured structure from which it began. The calculation leaves out thermal and zero-point expansion.", "The strongest bonds, judged by their lengths, form separate C₂₁H₃₄O₇ and H₂O groups, and the shortest contact between those is H–O at 1.78 Å. Between atoms other than H it is O–O at 2.74 Å.", "No moments survive from a start with parallel spins.", "The band gap is indirect, from Γ to a point near k = (0.48, 0.24, −0.37). The least direct gap lies at a point near k = (0.49, 0.11, −0.35). Here k is in the reciprocal axes of the conventional cell."]}, "run_times": {"relaxation_and_ground_state": ["The learned potential PET-MAD, first guess at the structure, which DFT may not use (65 atoms): 98 s on 4 vCPUs (AMD EPYC).", "r²SCAN+rVV10 single point, 2 runs (65 atoms, 24 k-points, spin-polarised): 26 to 28 s each on 16 vCPUs (Intel Xeon).", "r²SCAN+rVV10 relaxation, 6 runs (65 atoms): from 26 s (24 k-points, 2 steps) to 60 s (24 k-points, 10 steps) on 16 vCPUs, summing to 4.5 min.", "r²SCAN+rVV10 single point with band energies, 2 runs (65 atoms, 24 k-points): 27 s (bands at 38 k-points) and 59 s (bands at 110 k-points) on 16 vCPUs (AMD EPYC).", "Together these used 1.9 vCPU-hours."]}}